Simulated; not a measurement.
{"formula": "Sc2Co5InB2", "space_group": "P4/mbm", "property": "orbital make-up of the electronic states", "method": {"name": "r²SCAN, with Löwdin's projections of the states", "program": "our DFT code", "known_error": "In our tests on 61 crystals, our DFT code and VASP agreed within 0.05 eV on a centre and 1 point on a share nine times in ten, but another choice of orbitals often changes a share by 10 to 60% of itself, and typically moves a centre by 0.1 eV, or by 0.3 for an early metal's d and 0.7 for a metal's p."}, "notes": ["Our DFT code projects the states on free atoms' orbitals, made orthogonal by Löwdin's method, and our own script averages over energy, so counts and shares are approximate.", "A shell's centre is the mean energy of the middle 80% of its filled states, over all its element's atoms, and its marks are the means around their 10% and 90% points. Its count includes its share of the bonds, so a formally empty shell has one too.", "Energies are from the Fermi level, and states are counted down to −12 eV, or −17 for Sc 3d, In 5s, In 5p and B 2p. A shell may have gaps between its marks, so its centre is a mean and needn't be a level. Weight in a distant band can pull a mark far out, and the centre too.", "Densities of states are of both spins, and are converged to about 5%, except beside narrow peaks and in dips. Those at the Fermi level are averaged over about 0.1 eV, so beside a steep edge they take in its tail.", "The rest of the states lies in shells that aren't named, such as most elements' outer s, or in no orbital, as between the atoms. Most metals' empty p shells aren't projected on, so their neighbours' counts and shares take in part of that weight.", "The d shell of Sc is wide enough to take in part of the neighbours' states, so its weight in the filled states and at the Fermi level can be too high.", "These states are calculated without spin–orbit coupling, which would split In 5p.", "The remaining notes are on the crystal's structure and ground state.", "r²SCAN puts the magnetic metals Cr, Fe and Co too low in energy beside many of their compounds, so one that has been made can seem unstable, most of all where that element is among its competing phases.", "r²SCAN can give a metal moments that are too large, or that the real one lacks, and can choose the wrong order."], "values": {"filled_shells": {"Sc 3d": {"electrons_per_atom": 1.9, "centre_eV": -2.28, "lower_mark_eV": -5.8, "upper_mark_eV": -0.5}, "Co 3d": {"electrons_per_atom": 7.9, "centre_eV": -1.91, "lower_mark_eV": -3.9, "upper_mark_eV": -0.7}, "In 5s": {"electrons_per_atom": 1.1, "centre_eV": -6.58, "lower_mark_eV": -8.9, "upper_mark_eV": -3.6}, "In 5p": {"electrons_per_atom": 2.6, "centre_eV": -3.34, "lower_mark_eV": -7.0, "upper_mark_eV": -1.1}, "B 2p": {"electrons_per_atom": 2.7, "centre_eV": -3.99, "lower_mark_eV": -6.1, "upper_mark_eV": -1.5}}, "states_at_the_fermi_level_per_eV_per_atom": 0.31, "mean_states_per_eV_per_atom_in_ranges_from_the_fermi_level": {"−1.5 to 0 eV": 1.34, "−0.3 to 0 eV": 0.36, "0 to 0.3 eV": 0.21, "0 to 1.5 eV": 0.54}, "shares_at_the_fermi_level_percent": {"Co 3d": 53, "Sc 3d": 22, "B 2p": 9, "In 5p": 3, "the rest": 13}, "states_at_the_fermi_level_per_eV_per_atom_of_its_element": {"Sc 3d": 0.34, "Co 3d": 0.32, "In 5s": 0.008, "In 5p": 0.079, "B 2p": 0.14}}, "structure": {"cell": {"a": 8.898, "c": 2.984}, "sites": [["Sc", "4g", 0.1765, 0.6765, 0], ["Co", "2c", 0, 0.5, 0.5], ["Co", "8j", 0.0698, 0.2321, 0.5], ["In", "2a", 0, 0, 0], ["B", "4g", 0.3817, 0.8817, 0]], "relaxed_in": "r²SCAN", "starting_structure": "a calculated one from the Alexandria database"}, "ground_state": {"method": "r²SCAN", "program": "our DFT code", "energy_above_hull_meV_per_atom": 10, "magnetic_order": "ferrimagnetic", "kind_of_order_is_decided_in_this_method": false}, "notes_on_the_results": {"notes": ["Within 1.5 eV of the Fermi level the density of states, per eV and atom and averaged over about 0.1 eV, is highest (2.22) at −1.35 eV. It stays above half of that from −2.08 to −0.63 eV, which reaches beyond those 1.5 eV. Within 1.5 eV of the Fermi level it is lowest (0.18) at +0.20 eV."]}, "run_times": {"this_property": ["Our DFT code, r²SCAN single point with density of states (20 atoms, 192 k-points, 1,408-point k-mesh for the density of states, spin-polarised): 5.2 min on 16 vCPUs (AMD EPYC)."]}}